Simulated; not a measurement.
{"formula": "BiTeS", "space_group": "C2/m", "property": "dielectric response", "method": {"name": "r²SCAN perturbation theory for the field, and r²SCAN+rVV10 finite displacements for the vibrations, at 0 K", "program": "dft", "known_error": "In our tests against measurements, in r²SCAN, electronic permittivities were typically 5% off (81 crystals)."}, "notes": ["HSE06, or a U, can also open a gap in a crystal that is really a metal, and an insulator's response then doesn't apply to it."], "caution": "The crystal's structure or ground state is in some doubt; see the notes after the results.", "structure": {"cell": {"a": 15.265, "b": 4.265, "c": 5.859, "beta": 107.04}, "sites": [["Bi", "4i", 0.1609, 0, 0.2548], ["Te", "4i", 0.4887, 0, 0.7268], ["S", "4i", 0.214, 0, 0.7155]], "relaxed_in": "r²SCAN+rVV10", "starting_structure": "a calculated one from the Alexandria database"}, "values": {"static_permittivity": null, "electronic_permittivity": null, "ionic_permittivity": null, "refractive_index": null, "principal_refractive_indices": null, "birefringence": null, "reflectance_below_the_gap": null, "electronic_polarisability_Å3_per_formula_unit": null, "static_permittivity_tensor": null, "electronic_permittivity_tensor": null, "born_charges_e": null, "infrared_active_frequencies_cm-1": null, "permittivity_that_each_adds": null, "other_optical_frequencies_cm-1": null, "highest_polar_longitudinal_frequency_cm-1": null}, "ground_state": {"method": "r²SCAN+rVV10", "program": "dft", "energy_above_hull_meV_per_atom": 53, "magnetic_order": "none"}, "notes_on_the_results": {"notes": ["No permittivity is given. In r²SCAN+rVV10 the crystal has no gap, so it screens a steady field completely.", "The crystal has no gap in r²SCAN+rVV10, and a separate run found one of 0.08 eV in HSE06. Band gap in HSE06, with spin–orbit coupling: none, or under 0.05 eV, against 0.08 eV without it.", "The remaining notes are on the crystal's structure and ground state.", "The ground state's bands, in r²SCAN+rVV10, touch or overlap only slightly, and that functional can close a real gap."]}}